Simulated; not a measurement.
{"formula": "Mg4PdSn3", "space_group": "P4/mmm", "property": "Bader charges", "method": {"name": "r²SCAN, with Bader's analysis of the density", "program": "our DFT code", "known_error": "In our tests on over 100 crystals, our DFT code's and VASP's mean charges of an element differed by 0.01 e in the median, and by about 0.3 e at most, in perchlorates, where our DFT code's match a calculation with all the electrons."}, "notes": ["Sites are numbered by element in the order of the structure's list, and are given only where an element's atoms differ by 0.05 e or more.", "A Bader charge is not an oxidation state: in a salt it's usually smaller, and in an alloy it also counts how the atoms share the space.", "Our own script averages the atoms' charges, and gives any maximum of the density on a bond between two like atoms of a non-metal or metalloid to those atoms.", "Electrons between the atoms, as in an electride, count as an atom's unless the density has a maximum there.", "The values leave out spin–orbit coupling.", "The remaining notes are on the crystal's structure and ground state.", "r²SCAN puts grey tin, the reference for Sn, about 0.1 eV per atom too far below white tin, the metal (against the real difference in Mehl et al., arXiv:2010.07168). So a metal's formation energy can be about 0.1 eV too high for each Sn atom, as our fit to measured intermetallics also finds, with a wide scatter. That changes its energy above the hull only where elemental Sn is a competing phase."], "caution": "The crystal's structure or ground state is in some doubt; see the notes after the results.", "structure": {"cell": {"a": 3.274, "c": 15.95}, "sites": [["Mg", "2g", 0, 0, 0.0941], ["Mg", "2g", 0, 0, 0.3647], ["Pd", "1c", 0.5, 0.5, 0], ["Sn", "1d", 0.5, 0.5, 0.5], ["Sn", "2h", 0.5, 0.5, 0.2303]], "relaxed_in": "r²SCAN", "starting_structure": "a calculated one from the Alexandria database"}, "values": {"mean_charges_e": {"Mg": 1.51, "Pd": -1.98, "Sn": -1.36}, "charges_of_unlike_sites_e": {"Mg1": 1.56, "Mg2": 1.47, "Sn1": -1.47, "Sn2": -1.3}, "mean_basin_volumes_Å3": {"Mg": 7.1, "Pd": 30.7, "Sn": 37.3}}, "ground_state": {"method": "r²SCAN", "program": "our DFT code", "energy_above_hull_meV_per_atom": 113, "magnetic_order": "none"}, "notes_on_the_results": {"notes": ["The remaining notes are on the crystal's structure and ground state.", "The crystal's relaxation moved far from the starting structure."]}, "run_times": {"this_property": ["Our DFT code, r²SCAN single point with Bader charges (8 atoms, 484 k-points): 25 s on 4 vCPUs (Intel Xeon)."]}}